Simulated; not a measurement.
{"fragment": "SiHBr2", "formula": "SiHBr2", "face": "Mo₃Si(110)", "about": "Part of a network of reactions for the thermal atomic layer deposition of Mo3Si on itself. The slab was cut from the crystal at rev-vdW-DF2's lattice (a = 4.891 Å), and is 6.7 Å thick, with its lowest 44% of atoms held and Si outermost. In rev-vdW-DF2 it had the lowest surface energy of 15 endings of 5 low-index faces that aren't polar, each in its smallest cell, at chemical potentials midway between those of the film's equilibria with its two neighbouring solids. In rev-vdW-DF2's tests of this slab with Cl, CO and an adatom, a finer k-mesh than the energies' moved an energy of adsorption by up to 0.008 eV (0.5%), a wider cell (where the site was the same) by 0.005 eV (0.3%), and more held layers by 0.05 eV (3.1%), where the percentages are of those energies' mean size.", "method": "Plane-wave PAW DFT. rev-vdW-DF2 made the structures and vibrations, from starts that learned potentials proposed, and r²SCAN+rVV10, optB88-vdW and RPBE are single points on those structures. optB88-vdW is close kin to rev-vdW-DF2, so their agreement shows little, and RPBE has no dispersion, so it binds large fragments too weakly. A star marks what is adsorbed. Each fragment is alone in its cell on a clean face, where a film that grows is crowded and rough. Energies are electronic, with no zero-point energy unless they say so. The slab is Mo48Si24, with its lowest 32 atoms held, in a cell of 1.35 nm² by 22.5 Å, with a dipole correction. Its k-mesh is 2×2 shifted for structures and 3×3 shifted for energies, which are extrapolated from a Gaussian smearing of 0.2 eV. Each energy had a search for lower electronic states. rev-vdW-DF2's also tested for a magnet, and the other methods have spin only where it found one. Free molecules and solids were relaxed in rev-vdW-DF2 too, in cells and meshes of their own, and each method has one cutoff for them and the slab. Atoms count as bonded within 1.22 times the sum of their covalent radii plus 0.1 Å, and hollows of different stacking aren't told apart. Wavenumbers are with the slab held still, so by the reduced mass the stretch of a bond to one of its atoms is too low, by up to about half where that atom is much the lighter.", "search": "The learned potential PET-MAD relaxed 48 starts, which were made by docking it at random sites. It then tried 32 changes to the lowest. Another learned potential relaxed 96 more starts. DFT relaxed 5 of the proposed structures.", "known_errors": ["Against 9 binding energies of H, O and small molecules on Ru, Rh and Ir, derived from measurements, the mean absolute error was 0.33 eV (29% of the mean size) in rev-vdW-DF2, 0.49 (43%) in r²SCAN+rVV10, 0.33 (29%) in optB88-vdW and 0.29 (25%) in RPBE. In rev-vdW-DF2, all of them were too strong. RPBE's error is mostly that of NH₃ and two alkanes, which it binds too weakly or not at all. In rev-vdW-DF2, 7 differences between them of over 0.2 eV (0.61 on average) were 25% off, and 100% had the right sign. So rev-vdW-DF2 missed our pass mark (0.2 eV and 25%, with differences under 50% off and 85% right in sign). Trends between faces are barely tested. No measured case had a halogen, a precursor or a large ligand, or was on Mo or a compound.", "A random 75 early fragments were searched again, about three times as hard and from another seed. In rev-vdW-DF2 that found a state over 0.1 eV lower (3% of a mean formation energy) in 6 of them, by at most 0.8 eV. The larger ones among them had had about 50 to 65 starts on PET-MAD, where later ones have 112."], "first_starts_that_became_something_else_on_PET-MAD": {"SiHBr* + Br*": 6}, "formation_energy_eV": {"reaction": "2 HBr(g) + SiH4(g) → SiHBr2* + 2.5 H2(g)", "rev-vdW-DF2": -3.02, "r²SCAN+rVV10": -3.01, "optB88-vdW": -3.05, "RPBE": -1.91, "range": "1.14 eV, 41% of their mean size (0.04 eV without RPBE)", "signs": "agree"}, "in_rev-vdW-DF2": {"bonded": "Br to 1 Mo (×2); Si to 1 Mo and 1 Si", "bonds_to_the_slab_Å": {"Br1–Mo(s)": [2.89], "Si2–Mo(s)": [2.46], "Si2–Si(s)": [2.9], "Br4–Mo(s)": [2.89]}, "own_bonds_Å": {"Br1–Si2": 2.43, "Si2–H3": 1.5, "Si2–Br4": 2.43}, "bader_charge_e": -0.4, "bader_charges_e": {"Br1": -0.56, "Si2": 1.35, "H3": -0.62, "Br4": -0.57}, "work_function_eV": {"clean": 4.7, "with_it": 4.8}, "d_band_centre_of_the_bonded_atoms_when_clean_eV": -0.28, "largest_move_of_a_slab_atom_Å": 0.14, "wavenumbers_cm-1": "46 58 60 79 99 119 248 253 302 645 672 2080", "poses_and_their_eV_above_it_on_the_structures_mesh": [["Br to 1 Mo (×2); Si to 1 Mo and 1 Si", 0.0], ["Si to 2 Mo and 2 Si; H to 1 Mo", 0.05], ["Br to 1 Mo; Si to 1 Mo", 0.07], ["Si to 3 Mo and 1 Si; H to 1 Mo", 0.32]], "structure_Å": "Br1 0.00 0.00 2.36; Si2 2.39 0.05 1.90; H3 2.80 0.65 3.21; Br4 3.13 -2.21 2.36; Mo(s) -0.40 0.33 -0.48; Mo(s) 2.73 0.54 -0.48; Si(s) 1.19 -1.64 -0.13; Mo(s) 3.57 -2.48 -0.48"}, "run_times": ["a search for a fragment's poses with the learned potential PET-MAD (76 atoms): 180 s on 16 vCPUs (AMD EPYC).", "relaxations with a learned potential, and not DFT (76 atoms): 11 s on one shared H100.", "rev-vdW-DF2 relaxation of a slab, 6 runs (72 to 76 atoms): 31 to 99 s each on 16 vCPUs (AMD EPYC).", "rev-vdW-DF2 single point on a slab, with a search for lower electronic states, 4 runs (72 to 76 atoms): 19 to 383 s each on 16 vCPUs (AMD EPYC).", "r²SCAN+rVV10 single point on a slab, with a search for lower electronic states, 2 runs (72 to 76 atoms): 95 to 167 s each on 16 vCPUs (AMD EPYC).", "optB88-vdW single point on a slab, with a search for lower electronic states, 2 runs (72 to 76 atoms): 30 to 69 s each on 16 vCPUs (AMD EPYC).", "RPBE single point on a slab, with a search for lower electronic states, 2 runs (72 to 76 atoms): 39 to 52 s each on 16 vCPUs (AMD EPYC).", "rev-vdW-DF2 force constants of an adsorbate by finite differences in the DFT code (76 atoms): 343 s on 16 vCPUs (AMD EPYC)."]}